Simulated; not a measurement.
{"formula": "TiV4Mn5", "space_group": "P4/mmm", "property": "plasma frequency and Fermi velocity", "method": {"name": "r²SCAN", "program": "The DFT code and BoltzTraP2 26.3.1", "known_error": "In our tests on 28 metals, its plasma frequencies missed the measured ones by 13% in the median and were mostly too high, most of all in the magnets Fe and FeSn, at 1.7 and 2.6 times the measured."}, "notes": ["BoltzTraP2 interpolated the bands from 952 irreducible k-points. The sums over the Fermi surface are at 300 K, without spin–orbit coupling. The plasma frequency is Drude's, unscreened. All electrons are taken to have one mean free path λ, which isn't calculated. Correlations that make electrons heavier are left out.", "These are the figures of the magnetic order that is given, and can change much with that order.", "The remaining notes are on the crystal's structure and ground state.", "r²SCAN can give a metal moments that are too large, or that the real one lacks, and can choose the wrong order.", "r²SCAN's large moments on V made several metals' volumes over 5% too large in our tests."], "values": {"plasma_frequency_eV": 3.69, "rms_fermi_velocity_1e5_m_per_s": 3.85, "resistivity_times_mean_free_path_1e-16_ohm_m2": 15.8, "lowest_plasma_frequency_eV": 3.47, "highest_plasma_frequency_eV": 3.8, "resistivity_times_mean_free_path_along_best_axis_1e-16_ohm_m2": 14.4, "resistivity_times_mean_free_path_along_worst_axis_1e-16_ohm_m2": 19.8, "spin_polarisation_of_current_percent": 14}, "structure": {"cell": {"a": 2.968, "c": 14.949}, "sites": [["Ti", "1a", 0, 0, 0], ["V", "2g", 0, 0, 0.2005], ["V", "2g", 0, 0, 0.4003], ["Mn", "1d", 0.5, 0.5, 0.5], ["Mn", "2h", 0.5, 0.5, 0.1066], ["Mn", "2h", 0.5, 0.5, 0.3021]], "relaxed_in": "r²SCAN", "starting_structure": "a calculated one from the Open Quantum Materials Database"}, "ground_state": {"method": "r²SCAN", "program": "dft", "energy_above_hull_meV_per_atom": 0, "magnetic_order": "ferrimagnetic"}, "notes_on_the_results": {"notes": ["The plasma frequency is 3.80 eV in the ab plane and 3.47 along c, with a root mean square of 3.69.", "The resistivity times λ is 14.4 × 10⁻¹⁶ Ω m² in the ab plane and 19.8 along c, with a harmonic mean of 15.8.", "The mean plasma frequency is 2.78 eV for the majority spin and 2.43 eV for the minority spin, which add in squares. In these sums the two spins have 0.20 and 0.26 states per eV and atom, with root-mean-square velocities of 4.41 and 3.36 × 10⁵ m/s. With one relaxation time, the current's spin polarisation is 14%, in favour of the majority spin."]}, "run_times": {"this_property": ["r²SCAN single point with band energies, 8 runs (10 atoms, 676 k-points, spin-polarised): from 14 s (bands at 77 k-points) to 32 s (bands at 476 k-points) on 16 vCPUs (AMD EPYC), summing to 3.4 min.", "BoltzTraP2, band interpolation and Boltzmann transport, 4 runs (10 atoms, 22 bands): from 12 s (156 irreducible k-points) to 20 s (952 irreducible k-points) on 4 vCPUs (AMD EPYC), summing to 58 s.", "Together these used 57 vCPU-minutes."]}}